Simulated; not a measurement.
{"formula": "Ta4NbMo5", "space_group": "P4/mmm", "property": "relaxed structure and formation energy", "method": {"name": "r²SCAN", "program": "dft", "known_error": "On alloys and other crystals with few anions or none in our tests, it missed measured formation enthalpies by 0.05 eV per atom and volumes by 1.5% on average. Its competing phases and elements may have used any of our builds. Put on one zero, their energies agreed within 0.13 meV per atom in nine of ten, but about one magnetic run in fifty ended in another state."}, "notes": ["A learned potential took the relaxation's first steps, and DFT finished it. No distortion of lower symmetry was looked for, except any that an order of spins or orbitals brings, so the crystal may be unstable against one.", "The values with spin–orbit coupling rest on a further run, with no atom moved. All the others leave it out.", "The hull is built from a list of measured and predicted phases of these elements, in the same method. Most of those were relaxed by a learned potential and then loosely by DFT, which in a few left the potential's cell as it was.", "In our tests the cohesive energies of 22 transition metals missed by 0.4 eV per atom on average, and a compound carries its elements' errors in proportion.", "The states at the Fermi level are averaged over about 0.1 eV.", "A label such as Ta1 counts that element's sites, in the structure's order.", "The formation energy is relative to bcc Ta, bcc Nb and bcc Mo.", "Our list of phases has no other structure of this formula, so none was compared."], "values": {"formation_energy_eV_per_atom": -0.183, "energy_above_hull_meV_per_atom": 3, "cohesive_energy_eV_per_atom": 6.82, "band_gap_eV": 0.0, "states_at_fermi_level_per_eV_per_atom": 0.59, "unenhanced_sommerfeld_coefficient_mJ_per_K2_per_mol_of_atoms": 1.39, "density_g_per_cm3": 12.95, "volume_Å3_per_atom": 16.63, "magnetic_order": "none", "formation_energy_with_spin_orbit_eV_per_atom": -0.189, "band_gap_with_spin_orbit_eV": 0.0, "states_at_fermi_level_with_spin_orbit_per_eV_per_atom": 0.57, "dimensions_of_bonding": 3, "is_polar": false, "nearest_neighbours_Å": {"Nb–Mo": 2.78, "Ta–Mo": 2.78}, "neighbours": {"Ta1": "8 Mo (4 at 2.78 and 4 at 2.79 Å), 5 Ta at 3.21 Å and 1 Nb at 3.22 Å", "Ta2": "8 Mo (4 at 2.78 and 4 at 2.79 Å) and 6 Ta (5 at 3.21 and 1 at 3.22 Å)", "Nb": "8 Mo at 2.78 Å, 4 Nb at 3.21 Å and 2 Ta at 3.22 Å", "Mo1": "8 Ta at 2.78 Å and 6 Mo (4 at 3.21 and 2 at 3.22 Å)", "Mo2": "4 Nb at 2.78 Å, 4 Ta at 2.79 Å and 6 Mo (5 at 3.21 and 1 at 3.22 Å)", "Mo3": "8 Ta (4 at 2.78 and 4 at 2.79 Å) and 6 Mo (4 at 3.21 and 2 at 3.22 Å)"}, "lowest_mixture_of_other_formulas": [{"formula": "TaMo", "space_group": "Pm-3m", "share_of_atoms": 0.533, "formation_energy_eV_per_atom": -0.199, "structure_is_from": "OQMD"}, {"formula": "Ta2Nb3Mo4", "space_group": "P-3m1", "share_of_atoms": 0.3, "formation_energy_eV_per_atom": -0.156, "structure_is_by_analogy": true}, {"formula": "Ta2Mo3", "space_group": "I4/mmm", "share_of_atoms": 0.167, "formation_energy_eV_per_atom": -0.199, "structure_is_from": "Alexandria"}], "energy_above_that_mixture_meV_per_atom": 3}, "structure": {"cell": {"a": 3.215, "c": 16.088}, "sites": [["Ta", "2g", 0, 0, 0.2002], ["Ta", "2g", 0, 0, 0.4], ["Nb", "1a", 0, 0, 0], ["Mo", "1d", 0.5, 0.5, 0.5], ["Mo", "2h", 0.5, 0.5, 0.0999], ["Mo", "2h", 0.5, 0.5, 0.3]], "relaxed_in": "r²SCAN", "before_relaxation": {"source": "a calculated one from the Alexandria database", "space_group": "P4/mmm", "cell": {"a": 3.23, "c": 16.145}, "sites": [["Ta", "2g", 0, 0, 0.2002], ["Ta", "2g", 0, 0, 0.4], ["Nb", "1a", 0, 0, 0], ["Mo", "1d", 0.5, 0.5, 0.5], ["Mo", "2h", 0.5, 0.5, 0.1], ["Mo", "2h", 0.5, 0.5, 0.2999]]}}, "notes_on_the_results": {"notes": ["The relaxed crystal is itself among the listed phases, one from Alexandria.", "No lower state came from starting with parallel spins."]}, "run_times": {"relaxation_and_ground_state": ["The learned potential PET-MAD, first guess at the structure, which DFT may not use (10 atoms): 14 s on 4 vCPUs (AMD EPYC).", "r²SCAN single point, 5 runs (10 atoms): from 10 s (256 k-points, light settings) to 17 s (512 k-points) on 4 vCPUs (AMD EPYC), summing to 70 s.", "r²SCAN relaxation, 2 runs (10 atoms): 8 s (256 k-points, 5 steps) and 9 s (512 k-points, 4 steps) on 16 vCPUs (AMD EPYC).", "r²SCAN single point with band energies (10 atoms, 288 k-points, bands at 145 k-points): 10 s on 16 vCPUs (AMD EPYC).", "r²SCAN single point with density of states (10 atoms, 162 k-points, 1,296-point k-mesh for the density of states): 17 s on 4 vCPUs (AMD EPYC).", "r²SCAN+SOC single point with density of states (10 atoms, 162 k-points, 1,296-point k-mesh for the density of states): 22 s on 16 vCPUs (AMD EPYC).", "Together these used 20 vCPU-minutes."]}}